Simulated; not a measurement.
{"formula": "BaTiO3", "space_group": "C2/c", "property": "relaxed structure and formation energy", "method": {"name": "r²SCAN", "program": "dft", "known_error": "On oxides and halides in our tests, it missed measured formation enthalpies by 0.07 eV per atom and volumes by 1% on average. Its competing phases and elements may have used any of our builds. Put on one zero, their energies agreed within 0.13 meV per atom in nine of ten, but about one magnetic run in fifty ended in another state."}, "notes": ["A learned potential took the relaxation's first steps, and DFT finished it. No distortion of lower symmetry was looked for, except any that an order of spins or orbitals brings, so the crystal may be unstable against one.", "The hull is built from a list of measured and predicted phases of these elements, in the same method. Most of those were relaxed by a learned potential and then loosely by DFT, which in a few left the potential's cell as it was.", "In our tests the cohesive energies of 22 transition metals missed by 0.4 eV per atom on average, and a compound carries its elements' errors in proportion.", "A label such as Ba1 counts that element's sites, in the structure's order.", "The formation energy is relative to bcc Ba, ω-Ti (lower in r²SCAN than its usual form) and O₂ molecules.", "In a wide-gap oxide of Ti, V, Nb, Ta, Mo or W, the gap in r²SCAN is typically 0 to 15% below the measured edge of absorption, by our tests."], "structure": {"cell": {"a": 10.982, "b": 10.933, "c": 6.082, "beta": 102.34}, "sites": [["Ba", "4e", 0, 0.098, 0.25], ["Ba", "4e", 0, 0.6803, 0.25], ["Ti", "8f", 0.2102, 0.4129, 0.2633], ["O", "8f", 0.1254, 0.1084, 0.6736], ["O", "8f", 0.1335, 0.2776, 0.1652], ["O", "8f", 0.1588, 0.4768, 0.5207]], "relaxed_in": "r²SCAN", "before_relaxation": {"source": "a calculated one from the Alexandria database", "space_group": "C2/c", "cell": {"a": 11.12, "b": 11.037, "c": 6.2, "beta": 103.17}, "sites": [["Ba", "4e", 0, 0.0988, 0.25], ["Ba", "4e", 0, 0.6805, 0.25], ["Ti", "8f", 0.2102, 0.4141, 0.2617], ["O", "8f", 0.1254, 0.1081, 0.672], ["O", "8f", 0.1331, 0.2785, 0.1651], ["O", "8f", 0.1597, 0.4781, 0.5165]]}}, "values": {"formation_energy_eV_per_atom": -3.295, "energy_above_hull_meV_per_atom": 113, "cohesive_energy_eV_per_atom": 6.34, "band_gap_eV": 4.59, "gap_is_direct": true, "least_direct_gap_eV": 4.59, "density_g_per_cm3": 4.34, "volume_Å3_per_atom": 17.84, "magnetic_order": "none", "dimensions_of_bonding": 3, "is_polar": false, "nearest_neighbours_Å": {"Ti–O": 1.74, "Ba–O": 2.57}, "neighbours": {"Ba1": "6 O (2 at 2.57, 2 at 2.65 and 2 at 2.73 Å) [BaO₆ octahedron, angles 69 to 105°]", "Ba2": "8 O at 2.68 to 3.08 Å", "Ti": "4 O at 1.74 to 1.91 Å [TiO₄ tetrahedron, angles 103 to 113°]", "O1": "1 Ti at 1.78 Å and 3 Ba (1 at 2.65, 1 at 2.73 and 1 at 2.78 Å)", "O2": "1 Ti at 1.74 Å and 2 Ba at 2.57 and 2.68 Å", "O3": "2 Ti at 1.89 and 1.91 Å (141° apart) and 2 Ba at 3.00 and 3.08 Å"}, "shortest_distances_of_other_pairs_Å": {"Ti–Ti": 3.59, "Ba–Ti": 3.61, "Ba–Ba": 3.72}, "lowest_mixture_of_other_formulas": [{"formula": "Ba4Ti3O10", "space_group": "Fmm2", "share_of_atoms": 0.68, "formation_energy_eV_per_atom": -3.355, "structure_is_from": "the Materials Project"}, {"formula": "BaTi2O5", "space_group": "Pnma", "share_of_atoms": 0.32, "formation_energy_eV_per_atom": -3.394, "structure_is_from": "the Materials Project"}], "energy_above_that_mixture_meV_per_atom": 72}, "measured": ["Measured on BaTiO3 (P4mm): band gap 3.2 eV (undoped).", "Measured on BaTiO3 (tetragonal, P4mm): band gap 3.2 eV.", "Measured on BaTiO3 (P4mm): band gap 3.1 eV (powder, diffuse reflectance).", "Measured on BaTiO3 (P4mm): density 6 g/cm³ (300 K).", "Measured on BaTiO3 (P4mm): density 5.9 g/cm³ (single crystal, given as specific gravity).", "Measured on BaTiO3 (phase not stated): density 5.9 g/cm³ (described as isotropic).", "Measured on BaTiO3 (P4mm): formation enthalpy -1659.8 kJ/mol, or -3.4405 eV/atom (298 K).", "Measured on BaTiO3 (P4mm): formation enthalpy -1660 kJ/mol (298 K, Barin's thermochemical tables).", "Measured on BaTiO3 (P4mm): formation enthalpy -3.4405 eV/atom (298 K).", "Measured on BaTiO3 (tetragonal, P4mm): smallest direct gap 3.05 eV (single crystal, 298 K, from k^2 extrapolation, optical absorption edge).", "Measured on BaTiO3 (tetragonal, P4mm): smallest direct gap 3.13 eV (single crystal, 298 K, from k^2 extrapolation, optical absorption edge).", "Measured on BaTiO3 (P4mm): smallest direct gap 3.05 eV (298 K, optical absorption).", "Measured on BaTiO3 (R3m): volume 12.84 Å³/atom (diffraction).", "Measured on BaTiO3 (R3m): volume 12.85 Å³/atom (diffraction)."], "notes_on_the_results": {"notes": ["Through its 6 O, Ba1 shares edges with 5 Ba, and corners with 6 Ti. Through its 8 O, Ba2 shares edges with 5 Ba and 4 Ti, and corners with 4 Ti. Through its 4 O, Ti shares edges with 2 Ba, and corners with 5 Ba and 2 Ti (Ti–O–Ti 141°).", "The crystal lies 113 meV per atom above another structure of this formula, a measured one (COD 9016624) in space group R3m. That structure has a formation energy of −3.408 eV per atom and 13.0 Å³ per atom, and is listed with 5 atoms in its primitive cell. On its own mesh of k-points, that structure's gap is 2.9 eV in r²SCAN.", "The BaTi₂O₅ in the mixture lies 4 meV per atom below a measured form, which is in space group C2 (COD 2013673).", "No moments survive from a start with parallel spins.", "The band gap is direct, at the zone-boundary point k = (0, 1, 0). Here k is in the reciprocal axes of the conventional cell."]}, "run_times": {"relaxation_and_ground_state": ["The learned potential PET-MAD, first guess at the structure, which DFT may not use (20 atoms): 15 s on 4 vCPUs (AMD EPYC).", "r²SCAN single point (20 atoms, 30 k-points, spin-polarised): 17 s on 4 vCPUs (AMD EPYC).", "r²SCAN single point (20 atoms, 120 k-points): 12 s on 16 vCPUs (AMD EPYC).", "r²SCAN relaxation (20 atoms, 30 k-points, 6 steps): 11 s on 16 vCPUs (AMD EPYC).", "r²SCAN single point with band energies (20 atoms, 30 k-points, bands at 67 k-points): 10 s on 16 vCPUs (AMD EPYC).", "r²SCAN single point with band energies (20 atoms, 30 k-points, bands at 12 k-points): 16 s on 4 vCPUs (AMD EPYC).", "Together these used 12 vCPU-minutes."]}}